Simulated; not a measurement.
{"film": "amorphous Ga–Zn oxide (Ga:Zn = 1:1)", "defect": "an oxygen vacancy", "method": "Plane-wave PAW DFT in VASP 6.6.1, with the potentials In_d, Ga_d_GW, Zn, O and H, at 450 eV, in a periodic amorphous cell of about 72 metal atoms, made self-consistent at the one k-point (¼, ¼, ¼). Each run begins with a rough one in PBEsol, which in a charged cell gives a BRMIX warning, as it starts from neutral atoms. Every run is a single point at a structure that r²SCAN relaxed in our DFT code, in a cell that a learned potential had quenched. A defect's structure is a minimum from a search about one site. It needn't be the lowest there, nor its charge the stable one. The cell has one defect for about 100 O, and a uniform background cancels any charge. Its O are matched to the perfect film's by the least movement, which also names any vacant site, and a distance from the defect is from the nearest of that site and its H. The O K edge is the absorption of X-rays by one O's 1s electron, in the dipole approximation, as the mean of three polarisations. The cell is made self-consistent, without spin, with a whole 1s electron or half of one taken from that O and from the cell, in the meta-GGA r²SCAN or LAK. With that density held, the empty levels are found at four special k-points. A line's energy is its level, plus the cost in total energy of the whole hole in the same functional, plus one constant for each method, which puts crystalline ZnO's highest peak at 537.6 eV, the median of seven published spectra, which span 1.1 eV. Lines are Gaussians, 1 eV wide at half height, and there are no vibrations or excitations of a second electron. Everything is for 528 to 548 eV. The edge is where the cross-section first reaches 0.25 Mb, the mean energy is weighted by it, and a peak is a maximum that stands out by 3% of the highest. An initial-state shift is the depth of r²SCAN's 1s level with no hole, less the mean in the perfect cell. For that, the levels of the half of the atoms that lie furthest from the defect are aligned with the perfect cell's. The O is the hydroxyl's, or at a vacancy the one within 4 Å whose level the vacancy changes most, up or down. It's compared with the O at the same site of the perfect film. A film's spectrum would be the mean over all its O. The initial-state shifts aren't corrected for the charged defect's periodic images or background. In, Ga and Zn count as bonded to O within 2.65, 2.35 and 2.5 Å, and to H within 2.45, 2.2 and 2.25, and H to O within 1.3.", "film's_making": "The film is modelled by 8 cubic, periodic and stoichiometric cells of 162 atoms, with no surface and no hydrogen of their own. A learned potential cooled each from a melt, at 10 K/ps from 1,900 to 700 K, at no pressure. r²SCAN relaxed the cells to zero pressure, though a cube keeps a shear stress of about 1 GPa, and aged them: it put a vacancy (neutral, and +2) or a proton at each O, or a hydride beside each metal atom, relaxed, undid that and relaxed again, and kept any form that was over 0.04 eV lower with no O–O or metal–metal bond. A wider search can still find lower ones. A sputtered or ALD film isn't made so, and its structure may differ.", "known_errors": "At three sites in r²SCAN with a whole hole, a 3×3×3 mesh in place of the four k-points changed the cross-section by 1% on average, and moved the edge and peaks by at most 0.1 eV, though a faint peak can come or go. No larger cell was tried, and no second code has repeated a spectrum.", "lab_check": "Six measured peaks of crystalline β-Ga₂O₃, In₂O₃ and Mg(OH)₂ were compared with our nearest ones. On the scale that we had fixed beforehand, from the highest peaks of ZnO and MgO, r²SCAN's with a whole hole were 1.0 eV off on average, or 30% of the peaks' spacing, which misses our bar of 15%. That matched different peaks of MgO, so after seeing the spectra we set the scale here on ZnO alone. On it the miss is 0.5 eV (15%) with a whole hole in either functional, which is no fresh test. Half a hole does as well on the oxides, but gives no separate first peak in the hydroxide. The heights weren't checked, and we found no measured spectrum of a film like these or of a defect.", "series": "O K edges: oxygen vacancies in amorphous Ga–Zn oxide (Ga:Zn = 1:1)", "cell": {"name": "cell 4, site 72", "atoms_with_no_defect": "Ga36 Zn36 O90", "side_Å": 12.64, "film's_density_g/cm³": 5.17}, "charge": "+2", "metals_about_the_vacant_site_in_the_perfect_film": "Ga2Zn", "atoms_within_4_Å_of_the_defect_or_described_below,_by_their_numbers_in_this_cell,_xyz_in_Å": "the vacant site: 0.00 0.00 0.00; O 92: -0.82 1.56 -0.73; O 149: -0.27 -0.45 1.92; Zn 69: 0.48 1.85 0.77; Ga 25: -1.88 0.09 -0.94; Ga 11: 0.62 -2.00 1.36; O 123: -1.06 -1.24 -2.02; O 72: 2.24 1.11 1.03; O 78: -2.73 -0.52 0.57; Ga 1: -1.92 -1.34 2.01; O 157: -1.06 -2.88 1.52; O 122: 0.05 2.23 2.67; O 133: 2.28 -1.70 2.10; O 88: 1.45 -3.27 0.25; Ga 9: 0.03 -0.91 -3.54; O 94: 0.84 3.57 -0.39; Ga 23: -0.67 3.29 -1.57; Zn 39: 0.09 0.42 3.69; O 100: 1.77 -1.06 -3.09; Ga 8: 2.97 0.00 2.26; Zn 57: 3.39 1.97 -0.13", "about_this_form": ["The film doesn't go back once this defect is undone, so its changes include a lasting rearrangement."], "O": "atom 92", "is": "the most changed O within 4 Å", "neighbours_(and_how_many_O_each_metal_has)": "Ga at 1.82 Å (4 O), Ga at 1.93 Å (5 O), Zn at 2.01 Å (4 O)", "from_the_defect_Å": 1.91, "in_the_perfect_film": "Ga at 1.83 Å (5 O), Ga at 1.90 Å (5 O), Zn at 2.18 Å (6 O)", "moved_from_there_Å": 1.17, "initial-state_shift_in_r²SCAN_eV": 0.27, "of_which_the_change_from_the_perfect_film_eV": 0.74, "absorption_in_the_perfect_film": {"cross-section_in_Mb_at_every_0.5_eV_from_528_eV": {"r²SCAN, whole hole": "0.00 0.00 0.00 0.00 0.00 0.00 0.02 0.07 0.17 0.31 0.52 0.87 1.17 1.24 1.14 0.96 0.90 0.88 0.75 0.60 0.52 0.49 0.51 0.53 0.53 0.53 0.56 0.54 0.43 0.35 0.31 0.30 0.29 0.28 0.31 0.33 0.37 0.42 0.44 0.46 0.50", "r²SCAN, half a hole": "0.00 0.00 0.00 0.00 0.00 0.02 0.05 0.11 0.18 0.27 0.42 0.63 0.86 1.13 1.26 1.18 1.18 1.13 0.97 0.82 0.69 0.65 0.65 0.65 0.62 0.66 0.75 0.69 0.55 0.44 0.41 0.39 0.35 0.33 0.34 0.37 0.43 0.46 0.48 0.53 0.56", "LAK, whole hole": "0.00 0.00 0.00 0.00 0.00 0.01 0.03 0.08 0.18 0.31 0.54 0.90 1.17 1.22 1.11 0.93 0.88 0.85 0.71 0.56 0.49 0.45 0.47 0.50 0.51 0.51 0.53 0.52 0.43 0.34 0.30 0.30 0.29 0.28 0.30 0.33 0.36 0.41 0.44 0.46 0.49"}, "peaks_in_eV_(and_Mb)": {"r²SCAN, whole hole": "534.4 (1.24), 541.1 (0.57)", "r²SCAN, half a hole": "534.9 (1.26), 541.0 (0.75)", "LAK, whole hole": "534.4 (1.22), 541.2 (0.54)"}, "edge_eV": {"r²SCAN, whole hole": 532.31, "r²SCAN, half a hole": 532.4, "LAK, whole hole": 532.3}, "mean_energy_eV": {"r²SCAN, whole hole": 538.6, "r²SCAN, half a hole": 538.9, "LAK, whole hole": 538.57}}, "absorption_with_the_defect": {"cross-section_in_Mb_at_every_0.5_eV_from_528_eV": {"r²SCAN, whole hole": "0.00 0.00 0.00 0.00 0.00 0.00 0.02 0.09 0.20 0.36 0.62 0.86 1.06 1.18 1.14 1.03 0.92 0.88 0.83 0.67 0.54 0.42 0.37 0.41 0.44 0.41 0.42 0.46 0.50 0.48 0.44 0.42 0.41 0.42 0.42 0.42 0.40 0.39 0.38 0.37 0.39", "r²SCAN, half a hole": "0.00 0.00 0.00 0.00 0.00 0.00 0.02 0.07 0.18 0.32 0.48 0.67 0.93 1.07 1.13 1.16 1.20 1.28 1.11 0.89 0.71 0.53 0.51 0.56 0.54 0.52 0.53 0.58 0.60 0.57 0.51 0.49 0.50 0.49 0.49 0.47 0.47 0.44 0.42 0.43 0.43", "LAK, whole hole": "0.00 0.00 0.00 0.00 0.00 0.00 0.03 0.11 0.20 0.38 0.67 0.90 1.08 1.18 1.13 1.02 0.89 0.85 0.78 0.62 0.51 0.40 0.34 0.38 0.41 0.39 0.39 0.42 0.46 0.46 0.43 0.41 0.40 0.41 0.42 0.42 0.40 0.39 0.37 0.36 0.38"}, "peaks_in_eV_(and_Mb)": {"r²SCAN, whole hole": "534.6 (1.19), 539.9 (0.45), 542.1 (0.50)", "r²SCAN, half a hole": "536.4 (1.28), 539.6 (0.56), 541.9 (0.60)", "LAK, whole hole": "534.5 (1.18), 542.2 (0.47)"}, "edge_eV": {"r²SCAN, whole hole": 532.21, "r²SCAN, half a hole": 532.26, "LAK, whole hole": 532.18}, "mean_energy_eV": {"r²SCAN, whole hole": 538.64, "r²SCAN, half a hole": 538.96, "LAK, whole hole": 538.56}}, "change_from_the_perfect_film_eV": {"edge": {"r²SCAN, whole hole": -0.11, "r²SCAN, half a hole": -0.14, "LAK, whole hole": -0.12}, "mean energy": {"r²SCAN, whole hole": 0.04, "r²SCAN, half a hole": 0.06, "LAK, whole hole": -0.02}}, "run_times": ["r²SCAN ground state, with core levels and field gradients, in VASP, 2 runs (161 to 162 atoms): 352 to 398 s each on 16 vCPUs (AMD EPYC, Intel Xeon).", "r²SCAN single point with a core hole, and its absorption at that density, in VASP, 2 runs (161 to 162 atoms): 1,279 to 2,434 s each on 16 vCPUs (AMD EPYC, Intel Xeon).", "r²SCAN single point with half a core hole, and its absorption at that density, in VASP, 2 runs (161 to 162 atoms): 1,599 to 1,692 s each on 16 vCPUs (AMD EPYC).", "LAK single point with a core hole, and its absorption at that density, in VASP, 2 runs (161 to 162 atoms): 1,577 to 1,994 s each on 16 vCPUs (AMD EPYC, Intel Xeon).", "LAK ground state, with core levels and field gradients, in VASP, 2 runs (161 to 162 atoms): 555 to 723 s each on 16 vCPUs (AMD EPYC, Intel Xeon)."]}